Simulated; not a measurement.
{"title": "Cl* + H* → HCl(g), at two bonded surface atoms (C–Cl and C–H) on otherwise H-covered diamond(110)", "sort": "recombinative desorption", "process": "epitaxy on diamond from the vapour, or its doping, pretreatment or contamination", "equation": "Cl* + H* → HCl(g)", "surface": "H-covered diamond(110): unreconstructed. Each dangling bond bears H, except at the reacting site. The site is two bonded surface atoms (C and C), of which the first bears Cl and the second H. In the equation, * marks a group on the surface.", "series": [{"series": "recombinative desorption, as the crystal changes (reaction: Cl* + H* → HCl(g); face: (110); cover of the other sites: H; site: two bonded surface atoms)", "what_changes": "the crystal", "here": "diamond, at two bonded surface atoms (C–Cl and C–H)"}, {"series": "recombinative desorption, as the face changes (reaction: Cl* + H* → HCl(g); crystal: diamond; cover of the other sites: H)", "what_changes": "the face", "here": "(110), at two bonded surface atoms (C–Cl and C–H)"}, {"series": "recombinative desorption, as the reaction changes (crystal: diamond; face: (110); cover of the other sites: H; site: two bonded surface atoms)", "what_changes": "the reaction", "here": "Cl* + H* → HCl(g), at two bonded surface atoms (C–Cl and C–H)"}], "method": {"slab": "The slab has 4 atomic layers, and was built at the bulk's r²SCAN+rVV10 lattice constants. Its lowest layer is held, as is the underside's ending of H. The top's reconstruction and cover were chosen, and weren't tested against others. For this record DFT relaxed all but the 48 held atoms of the slab's 144 (C₉₆H₄₇Cl), in a periodic cell of 10.06 by 10.67 Å at 90° (1.07 nm²) that is 22.5 Å high.", "dft": "Plane-wave PAW DFT in our DFT code, with a cutoff of 510 eV (around which the plane waves fade out), a 2×2 mesh of k-points shifted from Γ by 0.5 and 0.5 of a step, Gaussian smearing of 0.02 eV and a dipole correction. Each gas is one molecule in a box, at the same cutoff. Structures were converged on r²SCAN+rVV10's own forces, to 0.03 eV/Å unless a doubt says otherwise, by our optimiser, in which a learned potential only chooses the next point. Each energy is then a single point with a search for lower electronic states, magnetic ones included. The values in HSE06-D3(BJ), rev-vdW-DF2, RPBE and ωB97M-V are such single points on r²SCAN+rVV10's structures, and not those methods' own minima or saddles. RPBE has no dispersion term, so can put a state that dispersion binds, as it does a large adsorbed molecule, far too high.", "search": "Paths were searched with the potential PET-MAD (PET-MAD-S 1.6, learned from r²SCAN without spin), with D3(BJ) added. From 3 choices of reacting atoms it relaxed 283 poses with the bonds half made, tried to climb from 3 of them to saddles, and drove the bonds from 78 other starts, and found 13 paths, repeats included. 3 of the lowest paths were then tried in DFT. The record gives one that runs downhill from the gas if there is one, and otherwise the lowest, preferring those without side reactions. Each saddle has a negative curvature in DFT, and was followed down on both sides. A lower path, or another reaction altogether, may exist.", "zero_point_terms": "They are harmonic, from the vibrations of 10 atoms at and around the reacting bonds, with all the others held. Each is for r²SCAN+rVV10's own states, and needn't suit a method whose value is between others."}, "known_errors": ["This sort of step missed our check against measurements. Against 6 measured barriers to the desorption of H₂ from Si, Ge and diamond, and of HCl and HBr from Ge, with zero-point terms added and the lowest of our mechanisms for each, r²SCAN+rVV10 was off by 0.33 eV on average (15% of their mean size), and too high in 4. On the same structures the error was 0.34 eV (15%) in HSE06-D3(BJ), 0.43 eV (19%) in rev-vdW-DF2, 0.49 eV (21%) in RPBE. Of 8 differences over 0.3 eV between those cases, r²SCAN+rVV10 had the right sign in 8, and was off by 0.63 eV (39%) on average. Most of the references rest on desorption peaks with an assumed prefactor, and are uncertain by about 15%. The largest misses, on diamond, are each for one mechanism. ", "In 94 random steps of this kind, a second search with two to four times the tries found a path more than 0.1 eV lower, or one with no barrier, in 6, where barriers averaged 1.0 eV. Six slower ones hadn't ended, and neither search can find a mechanism that wasn't among its routes.", "On our structures, mostly of non-metals, VASP's single points repeated 133 of r²SCAN+rVV10's barriers to 0.008 eV on average (1% of their mean size), and 159 reaction energies to 0.012 eV (1%). A finer k-mesh moved such values by under 0.01 eV on average (under 1%), and by 0.17 eV at most.", "Energies are electronic ones, extrapolated to no smearing, with no zero-point, thermal or entropy terms and no spin–orbit coupling. They hold for this slab and coverage, and the slab's size wasn't varied for this case."], "doubts": ["Some of these results are doubtful; see the notes after them."], "reacting_bonds": {"site_and_mechanism": "the two groups join and leave", "bonds_to_form": ["Cl144–H143"], "bonds_to_break": ["C6–H143"], "pairs_that_the_search_drew_together": ["C6–Cl144"], "bonds_free_to_break_or_stay": ["C11–Cl144"]}, "outcome": "One saddle was found on the path. The path's largest rise is from the surface before the step to the products apart.", "values": [{"quantity": "barrier", "definition": "The energy of the saddle less that of the surface before the step.", "eV": {"r²SCAN+rVV10": 2.31, "HSE06-D3(BJ)": 2.44, "rev-vdW-DF2": 2.25, "RPBE": 1.76, "ωB97M-V": 2.58}, "agreement": "The slab's 4 methods with dispersion span 0.33 eV, or 14% of r²SCAN+rVV10's value.", "zero_point_term_to_add_eV": {"r²SCAN+rVV10": -0.23}}, {"quantity": "reverse barrier", "definition": "The energy of the saddle less that of the path's end.", "eV": {"r²SCAN+rVV10": 0.07, "HSE06-D3(BJ)": 0.05, "rev-vdW-DF2": 0.09, "RPBE": 0.02, "ωB97M-V": 0.07}, "agreement": "The slab's 4 methods with dispersion span 0.04 eV.", "zero_point_term_to_add_eV": {"r²SCAN+rVV10": -0.03}}, {"quantity": "largest rise", "definition": "Each method's own largest rise from one state to a later one, between the reactants and the products, among the states that it calculated. In r²SCAN+rVV10 it's from the surface before the step to the products apart.", "eV": {"r²SCAN+rVV10": 2.43, "HSE06-D3(BJ)": 2.58, "rev-vdW-DF2": 2.35, "RPBE": 1.76, "ωB97M-V": 2.71}, "agreement": "The slab's 4 methods with dispersion span 0.36 eV, or 15% of r²SCAN+rVV10's value.", "zero_point_term_to_add_eV": {"r²SCAN+rVV10": -0.24}}, {"quantity": "reaction energy", "definition": "The energy of the products apart less that of the surface before the step. It's negative where the step releases energy. The surface after is the lowest of 2 relaxed forms.", "eV": {"r²SCAN+rVV10": 2.43, "HSE06-D3(BJ)": 2.58, "rev-vdW-DF2": 2.35, "RPBE": 1.68, "ωB97M-V": 2.71}, "agreement": "The slab's 4 methods with dispersion agree on the sign, and span 0.36 eV, or 15% of r²SCAN+rVV10's value. RPBE, without dispersion, has the same sign as r²SCAN+rVV10.", "zero_point_term_to_add_eV": {"r²SCAN+rVV10": -0.24}}, {"quantity": "reaction energy before anything leaves", "definition": "The energy of the path's end less that of the surface before the step.", "eV": {"r²SCAN+rVV10": 2.24, "HSE06-D3(BJ)": 2.39, "rev-vdW-DF2": 2.16, "RPBE": 1.74, "ωB97M-V": 2.51}, "agreement": "The slab's 4 methods with dispersion agree on the sign, and span 0.35 eV, or 16% of r²SCAN+rVV10's value. RPBE, without dispersion, has the same sign as r²SCAN+rVV10.", "zero_point_term_to_add_eV": {"r²SCAN+rVV10": -0.2}}, {"quantity": "desorption energy of what leaves", "definition": "The energy of the products apart less that of the path's end. It includes the surface's relaxation afterwards, and no barrier to it was searched for.", "eV": {"r²SCAN+rVV10": 0.19, "HSE06-D3(BJ)": 0.19, "rev-vdW-DF2": 0.19, "RPBE": -0.07, "ωB97M-V": 0.2}, "agreement": "The slab's 4 methods with dispersion agree on the sign, and span 0.01 eV, or 5% of r²SCAN+rVV10's value. RPBE, without dispersion, has the opposite sign to r²SCAN+rVV10.", "zero_point_term_to_add_eV": {"r²SCAN+rVV10": -0.03}}], "rate_constants": {"about": "log₁₀ of rates in s⁻¹ over one saddle at one site, by harmonic transition-state theory. Each takes its method's energies, and r²SCAN+rVV10's quantum vibrations of the atoms that the zero-point terms cover, with those under 50 cm⁻¹ raised to that. The spread is that of the methods with dispersion. It isn't the whole error, since tunnelling, other paths, anharmonic motion and the other atoms' entropy are left out. None is given where a barrier is too low for the theory, or from a molecule that the method binds by under 3kT. They haven't been checked against measurements, and aren't rates of growth or etching.", "tables": [{"of": "From the surface before the step over the saddle. The products lie above this saddle, so the whole step can be far slower.", "rates": [{"celsius": 700, "log10_per_second": {"r²SCAN+rVV10": 5.3, "HSE06-D3(BJ)": 4.6, "rev-vdW-DF2": 5.6, "RPBE": 8.1, "ωB97M-V": 3.9}, "spread_in_decades": 1.7}, {"celsius": 900, "log10_per_second": {"r²SCAN+rVV10": 7.3, "HSE06-D3(BJ)": 6.7, "rev-vdW-DF2": 7.5, "RPBE": 9.6, "ωB97M-V": 6.2}, "spread_in_decades": 1.3}, {"celsius": 1100, "log10_per_second": {"r²SCAN+rVV10": 8.7, "HSE06-D3(BJ)": 8.2, "rev-vdW-DF2": 8.9, "RPBE": 10.7, "ωB97M-V": 7.7}, "spread_in_decades": 1.2}]}]}, "notes": ["Where two minima follow each other on the path, the saddle between them wasn't located. They can differ in conformation or in bonding."], "states": {"about": "All of these are r²SCAN+rVV10's, unless a key names another method. An atom's number is its place in the cell, and a bonded neighbour is any atom within about 1.3 times the sum of the covalent radii, which at a saddle can be a mere contact. Energies count from the surface before the step, with any arriving gas far away. An imaginary wavenumber is from DFT's curvature along a direction that the optimiser's model gave, so its size is a lower limit. Stiff vibrations are the harmonic ones above 1300 cm⁻¹, of the atoms around the reacting bonds alone. Atoms' moments are Hirshfeld's. A slab's gap and edges are those of the whole thin slab at its k-points, surface states and underside included, so they aren't the material's own. Those points omit Γ, so they can overstate even the slab's gap, and serve only to compare states. Where a molecule has no bound empty level, its LUMO is a state of its box. The dipole is the whole cell's, and is positive where its positive end is on top.", "in_order": [{"state": "the surface before the step", "is": "a minimum", "energy_eV": 0.0, "lengths_Å": {"Cl144–H143": 2.59, "C6–H143": 1.09, "C6–Cl144": 2.67, "C11–Cl144": 1.95}, "stiff_vibrations_per_cm": [1312, 1347, 1365, 1377, 3065, 3086, 3087], "bonded_neighbours_Å": {"C6": "H143 1.09, C11 1.51, C10 1.52, C30 1.53", "C11": "C6 1.51, C7 1.51, C35 1.56, Cl144 1.95", "H143": "C6 1.09", "Cl144": "C11 1.95"}, "bader_charges_e": {"C6": 0.05, "C11": 0.06, "H143": -0.01, "Cl144": -0.37}, "gap_eV": {"r²SCAN+rVV10": 3.34, "HSE06-D3(BJ)": 3.92}, "band_edges_from_the_vacuum_eV": {"r²SCAN+rVV10": {"highest_filled": -4.53, "lowest_empty": -1.19}, "HSE06-D3(BJ)": {"highest_filled": -5.02, "lowest_empty": -1.09}}, "dipole_e_Å": -0.33}, {"state": "the path's start", "is": "a minimum", "energy_eV": 0.0, "lengths_Å": {"Cl144–H143": 2.59, "C6–H143": 1.09, "C6–Cl144": 2.67, "C11–Cl144": 1.95}}, {"state": "intermediate 1", "is": "a minimum", "energy_eV": 1.06, "lengths_Å": {"Cl144–H143": 2.1, "C6–H143": 1.11, "C6–Cl144": 3.19, "C11–Cl144": 3.85}}, {"state": "the saddle", "is": "a saddle", "energy_eV": 2.31, "lengths_Å": {"Cl144–H143": 1.28, "C6–H143": 4.17, "C6–Cl144": 3.72, "C11–Cl144": 4.09}, "angles_deg": {"C6–H143–Cl144": 61, "C11–Cl144–H143": 115}, "imaginary_wavenumber_per_cm": 133, "stiff_vibrations_per_cm": [1325, 1380, 2966, 3051, 3052], "bonded_neighbours_Å": {"C6": "C11 1.41, C10 1.49, C30 1.51", "C11": "C6 1.41, C7 1.49, C35 1.51", "H143": "Cl144 1.28", "Cl144": "H143 1.28"}, "bader_charges_e": {"C6": -0.08, "C11": -0.09, "H143": 0.29, "Cl144": -0.29}, "moments_muB": {"cell": 0.0, "C6": 0.4, "C11": -0.4}, "gap_eV": {"r²SCAN+rVV10": 2.38, "HSE06-D3(BJ)": 3.1}, "dipole_e_Å": -0.19}, {"state": "the path's end", "is": "a minimum", "energy_eV": 2.24, "lengths_Å": {"Cl144–H143": 1.29, "C6–H143": 4.46, "C6–Cl144": 3.19, "C11–Cl144": 3.49}, "stiff_vibrations_per_cm": [1327, 1382, 2886, 3052, 3057], "bonded_neighbours_Å": {"C6": "C11 1.41, C10 1.49, C30 1.51", "C11": "C6 1.41, C7 1.49, C35 1.51", "H143": "Cl144 1.29", "Cl144": "H143 1.29"}, "bader_charges_e": {"C6": -0.09, "C11": -0.09, "H143": 0.27, "Cl144": -0.29}, "moments_muB": {"cell": 0.0, "C11": -0.39, "C6": 0.38}, "gap_eV": {"r²SCAN+rVV10": 2.28, "HSE06-D3(BJ)": 3.0}, "dipole_e_Å": 0.0}, {"state": "the surface after the step", "is": "a minimum", "stiff_vibrations_per_cm": [1325, 1381, 3054, 3055], "bonded_neighbours_Å": {"C6": "C11 1.41, C10 1.49, C30 1.51", "C11": "C6 1.41, C7 1.49, C35 1.51"}, "bader_charges_e": {"C6": -0.09, "C11": -0.09}, "moments_muB": {"cell": 0.0, "C6": 0.39, "C11": -0.39}, "gap_eV": {"r²SCAN+rVV10": 2.41, "HSE06-D3(BJ)": 3.13}, "band_edges_from_the_vacuum_eV": {"r²SCAN+rVV10": {"highest_filled": -3.79, "lowest_empty": -1.38}, "HSE06-D3(BJ)": {"highest_filled": -4.22, "lowest_empty": -1.09}}, "dipole_e_Å": -0.17}, {"state": "the leaving gas", "is": "a molecule of HCl", "lengths_Å": {"Cl144–H143": 1.28}, "stiff_vibrations_per_cm": [2974], "bonded_neighbours_Å": {"H143": "Cl144 1.28", "Cl144": "H143 1.28"}, "bader_charges_e": {"H143": 0.29, "Cl144": -0.29}, "homo_lumo_gap_eV": {"r²SCAN+rVV10": 7.77, "HSE06-D3(BJ)": 8.29}}]}, "structures": {"about": "Positions in Å of the reacting groups and the atoms that hold them, with the vacuum along +z. The slab is periodic in its plane, so two bonded atoms may be printed a cell apart. The minima and saddles are r²SCAN+rVV10's.", "the path's start": "C6 3.76 2.66 10.61; C7 6.30 2.66 10.61; C10 2.51 3.54 10.61; C11 5.03 3.47 10.64; C30 3.77 1.77 9.37; C35 5.03 4.46 9.44; H143 3.75 2.05 11.51; Cl144 5.03 4.07 12.49", "the saddle": "C6 3.79 2.76 10.52; C7 6.28 2.68 10.61; C10 2.53 3.54 10.61; C11 5.01 3.47 10.52; C30 3.78 1.74 9.40; C35 5.03 4.48 9.40; H143 3.69 0.52 14.04; Cl144 4.00 1.76 14.10", "the path's end": "C6 3.79 2.76 10.52; C7 6.28 2.68 10.61; C10 2.53 3.54 10.60; C11 5.01 3.47 10.52; C30 3.78 1.74 9.40; C35 5.03 4.48 9.40; H143 3.84 2.30 14.95; Cl144 3.95 2.45 13.68"}, "notes_on_the_results": {"doubts": ["Intermediate 1 lies 1.06 eV above the path's start. No path up to it was converged, so a higher saddle may lie there.", "At the saddle none of the step's own bonds is clearly forming or breaking: each is either well beyond a bond's length or little changed by the unstable mode, in which H143 moves most. So it's either a very loose saddle or that of another motion on the way, such as a group's turning. Values that rest on it are this path's, and a better path may lie lower."]}, "run_times": ["relaxations with the learned potential PET-MAD and D3(BJ) (144 atoms): 48 s on 8 vCPUs (Intel Xeon).", "search for the step's paths with the learned potential PET-MAD and D3(BJ), 2 runs (144 atoms): 4,451 to 13,684 s each on 16 vCPUs (AMD EPYC, Intel Xeon).", "r²SCAN+rVV10 relaxation in our DFT code, with the learned potential PET-MAD choosing the steps, 8 runs (142 to 144 atoms): 38 to 119 s each on 16 vCPUs (AMD EPYC, Intel Xeon).", "r²SCAN+rVV10 single point in our DFT code, with a search for lower electronic states, 14 runs (142 to 144 atoms): 52 to 267 s each on 16 vCPUs (AMD EPYC, AMD EPYC 9755, Intel Xeon, Intel Xeon 6975P-C).", "r²SCAN+rVV10 search for saddles and their ends in our DFT code, with the learned potential PET-MAD choosing the steps, 2 runs (144 atoms): 4,086 to 10,438 s each on 16 vCPUs (Intel Xeon).", "search for the lowest product with the learned potential PET-MAD and D3(BJ) (144 atoms): 267 s on 16 vCPUs (AMD EPYC).", "r²SCAN+rVV10 relaxation of a molecule in our DFT code, with the learned potential PET-MAD choosing the steps, 2 runs (2 atoms): 15 to 17 s each on 8 vCPUs (Intel Xeon).", "r²SCAN+rVV10 single point of a molecule in our DFT code, with a search for lower electronic states, 2 runs (2 atoms): 17 to 18 s each on 8 vCPUs (AMD EPYC 9755, Intel Xeon).", "rev-vdW-DF2 single point of a molecule in our DFT code, with a search for lower electronic states, 2 runs (2 atoms): 13 to 19 s each on 8 vCPUs (Intel Xeon).", "RPBE single point of a molecule in our DFT code, with a search for lower electronic states, 2 runs (2 atoms): 8 to 11 s each on 8 vCPUs (Intel Xeon).", "HSE06-D3(BJ) single point of a molecule in our DFT code, with a search for lower electronic states, 2 runs (2 atoms): 11 to 18 s each on 8 vCPUs (AMD EPYC 9755).", "ωB97M-V single point of a molecule in our DFT code, with a search for lower electronic states, 2 runs (2 atoms): 36 to 48 s each on 8 vCPUs (Intel Xeon).", "rev-vdW-DF2 single point in our DFT code, with a search for lower electronic states, 3 runs (142 to 144 atoms): 49 to 135 s each on 16 vCPUs (AMD EPYC, Intel Xeon 6975P-C).", "RPBE single point in our DFT code, with a search for lower electronic states, 3 runs (142 to 144 atoms): 51 to 219 s each on 16 vCPUs (AMD EPYC 9755, Intel Xeon 6975P-C).", "HSE06-D3(BJ) single point in our DFT code, with a search for lower electronic states, 3 runs (142 to 144 atoms): 15 to 21 s each on one H100.", "ωB97M-V single point in our DFT code, with a search for lower electronic states, 3 runs (142 to 144 atoms): 30 to 46 s each on one H100.", "r²SCAN+rVV10 force constants by finite differences in our DFT code, 6 runs (142 to 144 atoms): 620 to 2,027 s each on 16 vCPUs (AMD EPYC, AMD EPYC 9755, Intel Xeon, Intel Xeon 6975P-C).", "r²SCAN+rVV10 force constants by finite differences in our DFT code, 2 runs (2 atoms): 31 to 43 s each on 8 vCPUs (AMD EPYC 9755, Intel Xeon).", "rev-vdW-DF2 single points on 3 structures in our DFT code, with a search for lower electronic states (144 atoms): 390 s on 16 vCPUs (Intel Xeon).", "RPBE single points on 3 structures in our DFT code, with a search for lower electronic states (144 atoms): 704 s on 16 vCPUs (Intel Xeon).", "HSE06-D3(BJ) single points on 3 structures in our DFT code, with a search for lower electronic states (144 atoms): 68 s on one H100.", "ωB97M-V single points on 3 structures in our DFT code, with a search for lower electronic states (144 atoms): 162 s on one H100."]}